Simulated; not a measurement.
{"formula": "Ni2SeS", "space_group": "I-42d", "property": "a calculation that gave no result", "of": {"calculation": "magnetocrystalline anisotropy", "settings": {"functional": "r2SCAN", "self-consistent": false}}, "method": {"name": "magnetocrystalline anisotropy, for the crystal as relaxed in r²SCAN", "program": "dft"}, "caution": "The crystal's structure or ground state is in some doubt; see the notes after the results.", "structure": {"cell": {"a": 5.107, "c": 10.4}, "sites": [["Ni", "8d", 0.2769, 0.25, 0.125], ["Se", "4a", 0, 0, 0], ["S", "4b", 0, 0, 0.5]], "relaxed_in": "r²SCAN", "starting_structure": "a calculated one from the Alexandria database"}, "ground_state": {"method": "r²SCAN", "program": "dft", "energy_above_hull_meV_per_atom": 89, "magnetic_order": "ferromagnetic", "kind_of_order_is_decided_in_this_method": false}, "notes_on_the_results": {"notes": ["The anisotropy is not settled, since its moments vanish in this functional.", "The remaining notes are on the crystal's structure and ground state.", "The magnetic order is undecided, since the lowest states are too close to rank with confidence. DFT often gives a metal weak moments that the real one lacks, so this one's may not be real."]}, "run_times": {"this_calculation": ["r²SCAN single point with force-theorem magnetic anisotropy, stopped by an error, 3 runs (8 atoms, 432 k-points, spin-polarised): 74 s to 2.4 min each on 16 vCPUs (Intel Xeon), summing to 5.5 min."]}}